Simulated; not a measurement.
{"material": "amorphous Zr₇₈Ta₂₂ oxide", "family": "amorphous high-κ oxides", "design": {"base": "Zr", "second": "Ta", "second_percent": 22, "third": null, "third_percent": 0, "fourth": null, "fourth_percent": 0, "nitrogen": 0}, "nominal_atomic_percent": {"O": 67.85, "Ta": 7.07, "Zr": 25.08}, "method": "One cell of this glass, which learned potentials quenched from the melt and DFT then relaxed. One cell's values scatter about the glass's. Springs kept the hot anions from pairing. So fast a quench leaves more disorder than a real glass has, and the composition may really crystallise or unmix. VASP then calculated the cells in r²SCAN+rVV10 at one k-point, without spin. A cell counts as relaxed if no force is over 0.15 eV/Å. A learned potential proposes how the ions follow a strain or a field, and directions in which it slides are pinned. That can leave one cell's modulus a fifth too high. The moduli are Voigt's averages, an upper bound. Neighbours are counted within 1.32 times the cation's usual distance to its three nearest anions, and their means are over the cations. The mean bond length averages each kind of bond's median. The formation energy is from the elements' crystals and molecules, whose runs had their own cutoff and k-meshes, with no correction. The electrons' responses are plain r²SCAN's. The spectrum is of independent electrons on a finer mesh, with the empty bands raised by HSE06's shift. Tauc's line is fitted where α is 30,000 to 200,000 per cm, and no gap is given where it ends well below the cells' lowest transitions. The index is at 633 nm, from ε∞ in a finite field, with that spectrum's dispersion.", "check_against_measurements": {"summary": "Against measurements on dense films and bulk glasses of oxides and oxynitrides, this method's mean error, and its root-mean-square error in a change, were: density 1% low and 5% (45 cases); Young's modulus 18% low and 21% (29 cases); index 1% high and 3% (34 cases); dielectric constant κ 3% low and 37% (76 cases); Tauc gap 13% low and 23% (31 cases, and 1 with no value). Over amorphous materials of all sorts, they were 1% high and 2% for 50 bond lengths, and 1% high and 13% for 53 coordination numbers. No formation energy or thermal conductivity was compared.", "properties": {"density": {"bar": "met", "least_change_taken_as_resolved": "12%"}, "Young's modulus": {"bar": "missed, with an error in a change of 21% (23% among films), against a bar of 11% and 64% for predicting no change", "least_change_taken_as_resolved": "26%"}, "refractive index": {"bar": "missed, with an error in a change of 4.1% among films, against a bar of 3.5% and 19% for predicting no change", "least_change_taken_as_resolved": "7%"}, "dielectric constant κ": {"bar": "missed, with an error in a change of 37% (45% among films), against a bar of 15% and 90% for predicting no change", "least_change_taken_as_resolved": "57%"}, "Tauc gap": {"bar": "missed, with an error in a change of 23%, against a bar of 9% and 39% for predicting no change", "least_change_taken_as_resolved": "26%"}, "mean bond length": {"bar": "missed, with an error in a change of 2.7% among films, against a bar of 2% and 22% for predicting no change", "least_change_taken_as_resolved": "4%"}, "mean coordination number": {"bar": "missed, with an error in a change of 13% (15% among films), against a bar of 10% and 69% for predicting no change", "least_change_taken_as_resolved": "17%"}}}, "known_limit": "In the comparison with measurements, five of nine films with much La or Zr had a calculated κ of 1.6 to 1.8 times the measured one, though two of LaLuO₃ had a third too little. So a rise in κ that comes from adding either may not be real.", "atoms_in_the_cell": {"O": 70, "Ta": 8, "Zr": 25}, "density_g_per_cm3": 6.143, "youngs_modulus_gpa": 122.574, "mean_coordination": 6.242, "mean_bond_length_angstrom": 2.092, "formation_energy_ev_per_atom": -3.495, "bulk_modulus_gpa": 113.577, "shear_modulus_gpa": 46.425, "failures": [], "structure_from_the_learned_potential": {"cubic_cell_side_angstrom": 10.965, "positions_angstrom": {"O": [[10.729, 2.338, 9.063], [3.462, 7.415, 3.805], [7.267, 5.909, 4.512], [0.96, 5.02, 8.395], [0.824, 3.384, 4.344], [7.133, 3.511, 6.492], [0.019, 4.539, 10.76], [4.509, 4.982, 3.745], [9.934, 0.295, 3.13], [7.837, 10.673, 4.918], [3.437, 9.859, 2.714], [4.375, 9.217, 7.984], [9.046, 2.349, 4.818], [10.879, 10.511, 5.878], [5.134, 7.199, 1.873], [4.417, 1.66, 10.492], [9.811, 10.524, 8.997], [8.463, 0.764, 7.206], [4.473, 4.372, 1.272], [5.412, 7.933, 5.478], [2.415, 3.517, 6.938], [9.503, 8.868, 2.454], [6.272, 2.655, 0.816], [10.466, 3.101, 2.167], [4.528, 3.976, 6.022], [8.385, 5.716, 6.863], [0.907, 8.278, 3.761], [0.683, 1.681, 6.545], [10.539, 6.261, 1.892], [1.835, 4.829, 1.452], [10.052, 8.259, 7.885], [7.222, 3.498, 3.363], [3.012, 6.718, 8.844], [2.874, 1.253, 8.307], [5.454, 1.894, 4.802], [3.31, 2.705, 3.69], [1.821, 10.018, 9.078], [7.202, 9.178, 7.262], [10.182, 4.087, 6.671], [8.708, 8.104, 10.765], [4.105, 10.211, 10.774], [7.106, 8.399, 3.212], [3.214, 6.069, 6.029], [0.499, 9.614, 0.635], [1.815, 5.667, 3.778], [4.91, 3.273, 8.451], [2.825, 7.138, 0.436], [6.174, 9.787, 1.484], [4.718, 1.217, 2.216], [0.526, 6.627, 6.125], [3.204, 4.343, 9.906], [2.26, 8.996, 6.157], [7.927, 6.446, 1.637], [7.871, 3.031, 8.877], [8.532, 4.158, 0.571], [9.116, 8.241, 5.156], [5.023, 10.249, 4.754], [9.35, 1.547, 0.234], [8.736, 5.621, 9.185], [9.868, 5.335, 4.041], [5.755, 0.587, 7.014], [0.061, 6.963, 9.89], [7.374, 0.866, 1.979], [6.959, 0.415, 10.159], [6.2, 4.892, 9.93], [1.461, 0.479, 3.553], [3.062, 0.729, 5.878], [1.671, 1.393, 0.165], [5.684, 7.744, 10.18], [5.656, 5.737, 7.472]], "Ta": [[1.884, 7.464, 5.164], [5.552, 9.579, 6.61], [7.285, 4.681, 8.249], [2.812, 0.458, 10.007], [4.968, 3.61, 10.509], [0.361, 4.77, 2.797], [0.535, 3.264, 7.607], [5.786, 0.568, 0.653]], "Zr": [[0.435, 9.82, 2.588], [5.255, 3.12, 2.918], [10.259, 6.28, 7.735], [10.381, 8.949, 10.031], [8.088, 10.233, 3.006], [8.313, 2.726, 1.793], [8.504, 4.386, 5.222], [8.603, 1.167, 9.214], [2.728, 4.163, 4.903], [3.46, 6.072, 2.171], [3.908, 8.269, 9.796], [4.934, 8.711, 3.374], [1.654, 10.736, 7.004], [0.041, 2.599, 0.158], [7.316, 1.504, 5.708], [3.701, 5.032, 7.869], [6.807, 7.893, 0.86], [4.367, 2.068, 6.827], [1.694, 5.737, 10.381], [5.463, 5.933, 5.405], [9.336, 5.943, 0.178], [9.135, 9.625, 6.611], [3.567, 0.555, 3.829], [10.921, 1.462, 4.574], [8.838, 7.166, 3.502]]}}, "structure_relaxed_by_dft": {"cubic_cell_side_angstrom": 10.943, "positions_angstrom": {"O": [[10.7, 2.341, 9.053], [3.472, 7.397, 3.812], [7.254, 5.893, 4.487], [0.96, 4.997, 8.387], [0.819, 3.393, 4.362], [7.11, 3.497, 6.471], [0.021, 4.532, 10.758], [4.494, 4.967, 3.748], [9.907, 0.288, 3.119], [7.799, 10.631, 4.908], [3.415, 9.834, 2.714], [4.369, 9.22, 7.957], [9.022, 2.338, 4.781], [10.863, 10.494, 5.845], [5.122, 7.183, 1.862], [4.401, 1.675, 10.476], [9.871, 10.547, 8.963], [8.443, 0.771, 7.18], [4.465, 4.371, 1.279], [5.423, 7.925, 5.47], [2.41, 3.511, 6.932], [9.5, 8.842, 2.414], [6.268, 2.655, 0.821], [10.471, 3.052, 2.194], [4.515, 3.97, 6.02], [8.347, 5.713, 6.843], [0.906, 8.254, 3.748], [0.677, 1.677, 6.532], [10.496, 6.251, 1.903], [1.832, 4.835, 1.459], [10.017, 8.249, 7.866], [7.205, 3.479, 3.373], [2.983, 6.717, 8.812], [2.856, 1.267, 8.303], [5.425, 1.896, 4.795], [3.289, 2.7, 3.676], [1.882, 9.962, 9.08], [7.203, 9.16, 7.263], [10.133, 4.078, 6.666], [8.672, 8.099, 10.725], [4.125, 10.216, 10.771], [7.104, 8.364, 3.194], [3.206, 6.064, 6.021], [0.521, 9.588, 0.611], [1.799, 5.666, 3.782], [4.942, 3.283, 8.449], [2.811, 7.137, 0.436], [6.143, 9.752, 1.496], [4.705, 1.219, 2.209], [0.53, 6.616, 6.125], [3.213, 4.347, 9.888], [2.253, 8.984, 6.15], [7.884, 6.422, 1.611], [7.858, 3.023, 8.87], [8.555, 4.119, 0.612], [9.107, 8.22, 5.113], [5.022, 10.242, 4.736], [9.318, 1.521, 0.244], [8.724, 5.592, 9.166], [9.86, 5.321, 4.046], [5.753, 0.598, 7.005], [0.051, 6.943, 9.863], [7.349, 0.844, 1.975], [6.94, 0.401, 10.137], [6.208, 4.919, 9.931], [1.454, 0.492, 3.532], [3.054, 0.718, 5.878], [1.66, 1.399, 0.19], [5.623, 7.747, 10.14], [5.647, 5.722, 7.457]], "Ta": [[1.889, 7.449, 5.156], [5.558, 9.568, 6.591], [7.26, 4.669, 8.224], [2.815, 0.477, 10.01], [4.986, 3.617, 10.5], [0.362, 4.752, 2.799], [0.522, 3.255, 7.59], [5.763, 0.559, 0.65]], "Zr": [[0.449, 9.794, 2.564], [5.24, 3.127, 2.911], [10.229, 6.263, 7.723], [10.353, 8.932, 9.992], [8.073, 10.184, 2.993], [8.323, 2.677, 1.831], [8.485, 4.376, 5.2], [8.584, 1.153, 9.189], [2.718, 4.155, 4.9], [3.458, 6.07, 2.17], [3.836, 8.286, 9.762], [4.938, 8.699, 3.36], [1.645, 10.716, 7.013], [0.027, 2.585, 0.162], [7.295, 1.495, 5.677], [3.685, 5.025, 7.861], [6.773, 7.883, 0.811], [4.36, 2.068, 6.822], [1.692, 5.726, 10.361], [5.46, 5.925, 5.392], [9.31, 5.914, 0.177], [9.117, 9.595, 6.558], [3.551, 0.559, 3.819], [10.9, 1.454, 4.556], [8.833, 7.131, 3.449]]}}, "run_times": ["melt and quench on the learned potential PET-MAD-S 1.6 (with VASP's single points, to correct its pressure), 6 runs (96 to 103 atoms): 7,500 to 8,504 s each on 4 vCPUs (AMD EPYC).", "r²SCAN+rVV10 relaxation in VASP, 6 runs (96 to 103 atoms): 340 to 1,316 s each on 16 vCPUs (AMD EPYC, Intel Xeon).", "r²SCAN response to a field in VASP, 4 runs (96 to 103 atoms): 959 to 1,357 s each on 16 vCPUs (Intel Xeon).", "r²SCAN+rVV10 force constants in VASP, 4 runs (96 to 103 atoms): 494 to 808 s each on 16 vCPUs (AMD EPYC).", "r²SCAN+rVV10 elastic constants in VASP, 6 runs (96 to 103 atoms): 800 to 1,201 s each on 16 vCPUs (AMD EPYC, Intel Xeon).", "HSE06 levels in VASP, 4 runs (96 to 103 atoms): 168 to 245 s each on 16 vCPUs (Intel Xeon).", "r²SCAN optical spectrum in VASP, 4 runs (96 to 103 atoms): 633 to 1,052 s each on 16 vCPUs (AMD EPYC, Intel Xeon)."]}